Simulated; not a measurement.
{"formula": "Pt3Zn", "space_group": "I4/mmm", "property": "optical response and colour of a metal", "method": {"name": "r²SCAN", "program": "dft", "known_error": "In our tests on 21 metals, its reflectance near 633 nm missed the measured one by 4 percentage points in the median, but by 19 to 28 in copper, TiN and AuAl₂, and in an earlier test by 38 in VN."}, "notes": ["The spectrum is that of independent particles, without local fields or spin–orbit coupling. The free electrons' damping isn't calculated, but taken as 0.1 eV. The transitions between bands are smeared by 0.1 eV, and their lifetimes, which would smooth peaks and dips, are left out.", "A reflectance is a flat surface's at normal incidence, and the colour is that of its mirror reflection in daylight. They and ε are means over polarisations. The film is free-standing and has that mean ε, and the sunlight is AM1.5G. The sphere is far smaller than the wavelength, and a value for a range is a mean over photon energy.", "The lowest plasmon is taken as the first energy at which ε₁ rises through zero with an ε₂ under 2, or under 5 if that zero is sharp."], "values": {"unscreened_plasma_energy_of_free_electrons_eV": 3.81, "least_unscreened_plasma_energy_over_polarisations_eV": 2.49, "polarisation_of_plasmon_and_onset": "across c", "lowest_plasmon_eV": null, "interband_onset_eV": null, "reflectance_percent": {"450 nm": 63, "550 nm": 70, "633 nm": 69, "650 nm": 68}, "permittivity_at_633_nm": {"ε1": -12, "ε2": 37}, "interband_ε2": {"0.5 eV": 65, "0.75 eV": 62, "1 eV": 74, "1.25 eV": 61, "1.5 eV": 46, "2 eV": 36, "3 eV": 15, "5 eV": 4.9}, "plasmonic_quality_−ε1/ε2_at_633_nm": 0.32, "colour_CIELAB": {"L*": 87, "a*": -2, "b*": 5, "C*": 5}, "sunlight_absorbed_by_an_opaque_piece_percent": 31, "daylight_through_a_10_nm_film_percent": 14, "width_of_hyperbolic_range_eV": 0.0, "absorption_of_a_small_sphere_in_water_um2_per_um3": {"400 to 700 nm": 12, "700 to 1350 nm": 2.8}, "mean_interband_ε2_from_800_to_2500_nm": 62}, "structure": {"cell": {"a": 3.935, "c": 15.284}, "sites": [["Pt", "4c", 0, 0.5, 0], ["Pt", "4d", 0, 0.5, 0.25], ["Pt", "4e", 0, 0, 0.1243], ["Zn", "4e", 0, 0, 0.376]], "relaxed_in": "r²SCAN", "starting_structure": "a calculated one from the Alexandria database"}, "ground_state": {"method": "r²SCAN", "program": "dft", "energy_above_hull_meV_per_atom": 0, "magnetic_order": "none"}, "notes_on_the_results": {"notes": ["The free electrons' plasma energy is 3.81 eV (4.3 across c and 2.5 along c). The plasmon is given for light polarised across c, where the crystal conducts best. That polarisation's ε₁ first rises through zero at 0.73 eV, but with an ε₂ of 54 that is too damped to count as a plasmon. That polarisation has no plasmon up to 24 eV.", "For light polarised across c, the ε₂ of the transitions between bands is already over 1 at 0.3 eV, the lowest energy that is looked at, so no onset is given.", "At 633 nm, depending on the polarisation, it reflects 66% across c and 74% along c, a contrast of 8 points.", "Between 0.5 and 5 eV, a small sphere of it in water absorbs with its most prominent peak at 4.73 eV, where its cross-section for each volume is 99 μm² per μm³ and ε is −2.6 + 4.9i for the polarisation that absorbs most. The sphere's plasmon needs ε₁ near −3.5 and a small ε₂.", "From 0.3 eV, the lowest energy that is looked at, to 0.72 eV, ε₁ is negative for one polarisation and positive for another, and that is the widest of several such stretches. But to count as hyperbolic it has to be larger in size than ε₂ in both, and no such range is 0.05 eV wide. Within that stretch it comes nearest at 0.46 eV, where ε is −56 + 88i across c and 47 + 72i along c."]}, "run_times": {"this_property": ["r²SCAN single point with independent-particle optics (8 atoms, 512 k-points, 134 bands, k·p interpolation between the k-points): 83 s on 4 vCPUs (AMD EPYC)."]}}